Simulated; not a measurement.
{"formula": "SrGa2Sb2O7", "space_group": "R32", "property": "electric field gradients and quadrupole couplings", "method": {"name": "r²SCAN", "program": "dft", "known_error": "In our tests on 74 crystals, 83 quadrupole couplings of various elements lay typically 10% from the measured ones, and within 25% four times in five, though small ones can be far off."}, "notes": ["The gradients are for atoms at rest. Vzz is the tensor's principal value of largest size. A coupling is the size of eQVzz/h, for the isotope's tabulated quadrupole moment Q (Stone, IAEA, INDC(NDS)-0833, 2021). A site's number counts its element's sites in the structure's order.", "Spin–orbit coupling is left out, which can move the gradients at and beside Sb. In our tests it moved some heavy elements' by next to nothing, and Bi's in Bi₂Se₃ by over half.", "The remaining notes are on the crystal's structure and ground state.", "The gap in r²SCAN is typically 20 to 30% too narrow, by our tests."], "caution": "Some of these results are doubtful; see the notes after them.", "values": {"sites": {"Sr": {"Vzz_1e21_V_per_m2": -3.51, "asymmetry": 0.0, "isotope": "87Sr", "quadrupole_coupling_size_MHz": 25.8, "highest_NQR_line_MHz": 4.31}, "Ga": {"Vzz_1e21_V_per_m2": -0.65, "asymmetry": 0.0, "isotope": "69Ga", "quadrupole_coupling_size_MHz": 2.7, "highest_NQR_line_MHz": 1.35}, "Sb": {"Vzz_1e21_V_per_m2": -34.3, "asymmetry": 0.0, "Vzz_axis": "along c", "isotope": "121Sb", "quadrupole_coupling_size_MHz": 450, "highest_NQR_line_MHz": 135}, "O1": {"Vzz_1e21_V_per_m2": 10.2, "asymmetry": 0.0, "isotope": "17O", "quadrupole_coupling_size_MHz": 6.3, "highest_NQR_line_MHz": 1.89}, "O2": {"Vzz_1e21_V_per_m2": -7.33, "asymmetry": 0.91, "isotope": "17O", "quadrupole_coupling_size_MHz": 4.54, "highest_NQR_line_MHz": 1.22}}}, "structure": {"cell": {"a": 5.422, "c": 23.914}, "sites": [["Sr", "3a", 0, 0, 0], ["Ga", "6c", 0, 0, 0.4249], ["Sb", "6c", 0, 0, 0.2232], ["O", "3b", 0, 0, 0.5], ["O", "18f", 0.0102, 0.6267, 0.9343]], "relaxed_in": "r²SCAN", "starting_structure": "a calculated one, made by putting other elements into a structure from the Materials Project or the Crystallography Open Database and relaxing it with the learned potential PET-OMat"}, "ground_state": {"method": "r²SCAN", "program": "dft", "energy_above_hull_meV_per_atom": 32, "magnetic_order": "none"}, "notes_on_the_results": {"notes": ["By Löwdin's projections, Sb's p orbital along the axis of Vzz holds 0.88 electrons, and the two across it 0.52 each on average. These counts move charge from anions to cations, so they compare only between sites with like neighbours, and to about 0.03 electron. In our tests such counts followed large changes of a gradient, but not always those of about 10%.", "Where the asymmetry is near 1, Vzz's sign and axis say little."]}, "run_times": {"this_property": ["r²SCAN single point with electric field gradients (12 atoms, 196 k-points): 10 s on 4 vCPUs (AMD EPYC).", "r²SCAN single point (12 atoms, 196 k-points): 22 s on 4 vCPUs (AMD EPYC).", "Together these used 2.1 vCPU-minutes."]}}